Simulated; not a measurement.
{"formula": "MgZnSe2", "space_group": "Pmn2_1", "property": "Raman spectrum", "method": {"name": "harmonic modes at Γ, from force constants by displacements in r²SCAN+rVV10, and Born charges and Raman tensors by perturbation theory in r²SCAN, with Placzek's formula for a powder's areas at 532 nm and 300 K, off resonance", "program": "The DFT code, with our own scripts for the modes, their symmetries and their areas", "known_error": "In our tests on 40 insulators, half of 110 measured Raman lines were met within 1.4%, and nine in ten within 7%; the line of largest area was the one that is measured strongest in 8 of 10 crystals (whose spectra we took from memory), and no efficiency was set against a measured one."}, "notes": ["Strongest means of largest area. Widths aren't calculated, and a narrow line may stand taller.", "Only a few kinds of bond are examined in naming a mode's motion, so it may also stretch others.", "Stability away from Γ wasn't calculated.", "The remaining notes are on the crystal's structure and ground state.", "The gap in r²SCAN+rVV10 is typically 20 to 30% too narrow, by our tests."], "caution": "Some of these results are doubtful; see the notes after them.", "values": {"lines_allowed_by_symmetry": 21, "strongest_line_cm-1": 81, "strongest_line_percent_of_area": 26, "strongest_line_efficiency_1e-9_per_cm_per_sr": 22, "total_efficiency_1e-9_per_cm_per_sr": 85, "lines": [{"frequency_cm-1": 53, "symmetry": "B1", "area_percent_of_strongest": 3, "kinetic_energy_and_motion": "Se 65%, Zn 21%"}, {"frequency_cm-1": 54, "symmetry": "A1", "area_percent_of_strongest": 2, "kinetic_energy_and_motion": "Se 61%, Zn 28%"}, {"frequency_cm-1": 54, "symmetry": "A2", "area_percent_of_strongest": 2, "kinetic_energy_and_motion": "Se 60%, Zn 31%"}, {"frequency_cm-1": 73, "symmetry": "A2", "area_percent_of_strongest": 81, "kinetic_energy_and_motion": "Se 58%, Zn 27%"}, {"frequency_cm-1": 81, "symmetry": "A1", "area_percent_of_strongest": 100, "kinetic_energy_and_motion": "Se 60%, Zn 26%"}, {"frequency_cm-1": 100, "symmetry": "B2", "area_percent_of_strongest": 11, "kinetic_energy_and_motion": "Se 49%, Zn 38%"}, {"frequency_cm-1": 151, "symmetry": "A1", "area_percent_of_strongest": 33, "kinetic_energy_and_motion": "Se 75%, Zn 21%"}, {"frequency_cm-1": 167, "symmetry": "B2", "area_percent_of_strongest": "<1", "kinetic_energy_and_motion": "Se 72%, Zn 26%"}, {"frequency_cm-1": 183, "symmetry": "B2", "area_percent_of_strongest": "<1", "kinetic_energy_and_motion": "Se 94%"}, {"frequency_cm-1": 193, "symmetry": "B2", "area_percent_of_strongest": 5, "kinetic_energy_and_motion": "Zn 66%, Se 33%; stretches Zn–Se"}, {"frequency_cm-1": 194, "symmetry": "A2", "area_percent_of_strongest": "<1", "kinetic_energy_and_motion": "Se 58%, Zn 42%; stretches Zn–Se"}, {"frequency_cm-1": 196, "symmetry": "B1", "area_percent_of_strongest": 16, "kinetic_energy_and_motion": "Zn 52%, Se 48%; stretches Zn–Se"}, {"frequency_cm-1": 200, "symmetry": "A1", "area_percent_of_strongest": 18, "kinetic_energy_and_motion": "Se 50%, Zn 50%; stretches Zn–Se"}, {"frequency_cm-1": 210, "symmetry": "A1", "area_percent_of_strongest": 10, "kinetic_energy_and_motion": "Se 53%, Zn 47%; stretches Zn–Se"}, {"frequency_cm-1": 211, "symmetry": "B2", "area_percent_of_strongest": 9, "kinetic_energy_and_motion": "Se 61%, Zn 38%; stretches Zn–Se"}, {"frequency_cm-1": 279, "symmetry": "A1", "area_percent_of_strongest": 53, "kinetic_energy_and_motion": "Mg 76%, Se 24%; stretches Mg–Se"}, {"frequency_cm-1": 287, "symmetry": "A2", "area_percent_of_strongest": 8, "kinetic_energy_and_motion": "Mg 76%, Se 24%; stretches Mg–Se"}, {"frequency_cm-1": 289, "symmetry": "B1", "area_percent_of_strongest": 12, "kinetic_energy_and_motion": "Mg 76%, Se 24%; stretches Mg–Se"}, {"frequency_cm-1": 289, "symmetry": "B2", "area_percent_of_strongest": 7, "kinetic_energy_and_motion": "Mg 81%, Se 18%; stretches Mg–Se"}, {"frequency_cm-1": 299, "symmetry": "A1", "area_percent_of_strongest": 13, "kinetic_energy_and_motion": "Mg 86%; stretches Mg–Se"}, {"frequency_cm-1": 304, "symmetry": "B2", "area_percent_of_strongest": 6, "kinetic_energy_and_motion": "Mg 91%; stretches Mg–Se"}], "optical_modes_by_where_symmetry_allows_them": {"Raman": "4A2", "Raman and infrared": "7A1 + 3B1 + 7B2"}, "mean_electronic_permittivity": 5.19}, "structure": {"cell": {"a": 4.079, "b": 7.131, "c": 6.657}, "sites": [["Mg", "2a", 0, 0.0864, 0], ["Zn", "2a", 0, 0.4209, 0.499], ["Se", "2a", 0, 0.0958, 0.6168], ["Se", "2a", 0, 0.4262, 0.129]], "relaxed_in": "r²SCAN+rVV10", "starting_structure": "a calculated one from the Alexandria database"}, "ground_state": {"method": "r²SCAN+rVV10", "program": "dft", "energy_above_hull_meV_per_atom": 27, "magnetic_order": "none"}, "notes_on_the_results": {"notes": ["The line at 73 cm⁻¹ is 81% as strong as the strongest, so a small error could make them change places.", "In the vibration at 81 cm⁻¹, with the largest move of an atom taken as 0.1 Å, the first-order changes of length include −0.01 to +0.02 Å for Zn–Se (2.45 to 2.47 Å long, and changing most at 2.46) and 0.00 to +0.02 Å for Mg–Se (2.54 to 2.57 Å long, and changing most at 2.57).", "With a least direct gap of only 2.50 eV in r²SCAN+rVV10, the Raman strengths are rough, and in our test a gap of 1.2 eV gave ZnO the wrong strongest line. They grow fast as a gap narrows, so any error in the gap shows in them, and a laser of 2.33 eV that is near the real gap, or above it, gives other strengths, by resonance.", "Polar modes are given at their transverse frequencies, with only the Raman area that is scattered within about 15 cm⁻¹ of those. Their longitudinal and oblique waves scatter at other frequencies, up to 338 cm⁻¹, and are left out of the lines, the total and the shares."]}, "run_times": {"this_property": ["r²SCAN+rVV10 finite-difference Γ-point phonons with their ground state (8 atoms, 90 k-points): 50 s on 16 vCPUs (AMD EPYC).", "r²SCAN DFPT permittivity and Born charges with their ground state (8 atoms, 90 k-points, further k-points of its own for the field's response): 33 s on 16 vCPUs (AMD EPYC).", "r²SCAN DFPT Raman tensors and χ⁽²⁾ with their ground state (8 atoms, 96 k-points, 360-point k-mesh for the density and further k-points of its own for the field's response): 2.7 min on 16 vCPUs (AMD EPYC).", "Together these used 65 vCPU-minutes."]}}